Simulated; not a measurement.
{"material": "amorphous Si₉₁B₉ at 2.336 g/cm³", "nominal_atomic_percent": {"B": 9.0, "Si": 91.0}, "how_its_cells_were_made": "Learned potentials (NEPs) cooled 6 melts of about 100 atoms (starting temperature 2300 to 2800 K) at 6 to 340 K/ps, at the stated density. Of several coolings of each, the amorphous one of lowest energy was annealed by the learned potential PET-MAD. The amorphous ones were 6 from NEP89. VASP, in r²SCAN+rVV10 without spin, then relaxed each glass's atoms at 0 K. Springs hindered gas molecules from forming while it was hot. The density is an input. So fast a quench leaves far more dangling bonds than a real film has, and the composition may really crystallise or unmix.", "cell": "Number 5 of 6. One cell's values scatter about the glass's.", "atoms_in_the_cell": {"B": 10, "Si": 93}, "structure": {"method": "A learned potential's quench, last relaxed in r²SCAN+rVV10 by our DFT code.", "cubic_cell_side_angstrom": 12.458, "positions_angstrom": {"B": [[9.65, 11.14, 2.68], [1.9, 3.02, 3.36], [7.41, 1.06, 4.14], [6.59, 0.65, 10.32], [3.84, 0.68, 6.38], [3.21, 1.57, 0.78], [3.69, 0.21, 4.7], [1.51, 7.6, 12.18], [2.9, 2.49, 2.13], [3.41, 3.91, 3.0]], "Si": [[10.42, 2.82, 8.93], [6.97, 2.86, 3.54], [7.17, 10.59, 0.21], [8.66, 10.23, 6.2], [5.18, 3.38, 2.01], [6.57, 6.91, 12.12], [1.43, 5.68, 0.34], [4.69, 3.97, 10.0], [5.98, 5.89, 5.25], [2.16, 0.91, 7.56], [3.11, 7.47, 3.04], [8.49, 9.99, 10.81], [8.87, 1.34, 0.63], [4.82, 3.91, 4.52], [6.91, 6.3, 3.19], [10.27, 8.85, 11.92], [11.04, 1.71, 3.48], [12.3, 10.89, 5.08], [8.2, 12.1, 9.62], [11.35, 11.24, 8.6], [3.17, 6.33, 6.91], [0.25, 5.58, 4.46], [9.29, 4.57, 5.46], [10.87, 10.06, 1.39], [10.27, 8.03, 4.04], [9.03, 0.62, 2.87], [5.17, 11.69, 7.14], [10.37, 0.56, 9.8], [0.05, 4.08, 9.16], [0.14, 12.42, 3.25], [4.67, 2.53, 6.42], [11.89, 8.18, 2.39], [3.12, 2.54, 11.33], [8.0, 10.16, 2.32], [1.61, 3.24, 7.51], [0.56, 10.1, 9.82], [3.04, 10.73, 4.54], [10.94, 0.63, 12.12], [7.49, 5.05, 6.87], [11.8, 1.84, 5.65], [8.88, 7.13, 0.39], [9.84, 5.2, 1.37], [8.72, 3.92, 10.13], [5.04, 7.63, 6.44], [6.12, 10.4, 3.62], [4.37, 9.85, 8.64], [3.69, 4.18, 7.78], [2.22, 12.25, 0.7], [4.6, 9.17, 2.3], [2.65, 10.47, 2.19], [10.64, 7.06, 7.77], [9.84, 9.28, 7.94], [2.05, 7.27, 8.68], [10.1, 10.35, 4.44], [3.3, 5.54, 1.84], [5.0, 9.82, 5.57], [8.03, 1.32, 6.07], [12.38, 11.78, 1.01], [2.18, 11.27, 11.07], [9.67, 3.47, 12.29], [0.04, 3.11, 2.26], [1.48, 9.4, 5.75], [5.17, 1.07, 1.41], [12.36, 6.49, 9.19], [6.77, 2.85, 7.33], [6.67, 2.63, 9.67], [2.19, 1.04, 3.73], [1.6, 8.5, 1.56], [8.67, 6.03, 8.78], [6.82, 0.43, 12.3], [8.02, 8.33, 9.23], [9.92, 2.63, 6.62], [1.01, 3.43, 5.2], [4.95, 12.15, 9.66], [12.36, 8.09, 10.99], [5.59, 5.61, 1.34], [12.12, 5.56, 2.07], [3.05, 7.53, 10.81], [5.79, 7.93, 8.6], [7.56, 11.89, 7.36], [0.07, 12.38, 6.85], [2.05, 9.5, 8.06], [1.14, 3.8, 11.27], [3.97, 9.77, 10.97], [1.94, 7.14, 5.04], [8.5, 4.59, 3.22], [10.79, 6.33, 5.55], [5.5, 9.01, 0.15], [5.1, 6.34, 10.36], [8.42, 7.91, 2.55], [5.52, 0.21, 3.64], [2.84, 0.69, 9.81], [11.93, 2.71, 12.44]]}}, "density": {"method": "It's an input.", "g_per_cm3": 2.34}, "pressure": {"method": "The static pressure at that density, in r²SCAN+rVV10 by our DFT code.", "known_error": "It was within 1.5 GPa of VASP's in 19 films. It depends on the quench, and isn't a prediction of a deposited film's stress.", "gpa": -0.8}, "thermal_conductivity": {"method": "Calculated by the harmonic theory of Allen and Feldman, in r²SCAN+rVV10 without spin, by our plane-wave PAW DFT code. That relaxed the cell's atoms again at its volume, to 0.003 eV/Å, and found its force constants by perturbation theory, at 500 eV and the k-point (¼, ¼, ¼). They were interpolated to 4×4×4 wavevectors. The long-ranged forces of the Born charges are left out in this cell, where the filled and empty levels at that k-point, which may be a defect's, lie within 0.5 eV, and the levels there are smeared by 0.05 eV. A mode's diffusivity sums its couplings to the others by the heat flux, and we gave that sum's delta function a Gaussian's standard deviation of 1.1 meV, which is four spacings of the lower half of the modes. The modes have Bose–Einstein statistics, and the structure is frozen at every temperature. Anharmonicity, the long free paths of sound waves, any electrons' heat and a film's interfaces are left out.", "known_error": "It failed its check, and can read far too low. For 17 films of silicon nitride, silicon and carbon at room temperature, it gave a median 0.7 of the measured value, and 0.4 to 1.0 for eight in ten. It told them apart no better than one constant does. Hydrogenated silicon came out at a third of the measured value, and a bulk diamond-like carbon at under a tenth. Three carbon films read 0.8 to 1.5 at room temperature, and 0.4 to 0.9 at 100 K.", "cautions": ["Some of these results are doubtful; see the notes after them."], "at_300_k_w_per_m_k": 0.83, "along_x_y_and_z_at_300_k_w_per_m_k": [0.81, 0.823, 0.858], "by_temperature_w_per_m_k": {"100 K": 0.488, "150 K": 0.651, "200 K": 0.743, "250 K": 0.797, "300 K": 0.83, "400 K": 0.867, "500 K": 0.885, "600 K": 0.896}, "notes_on_the_results": {"cautions": ["In this cell, halving or doubling the Gaussian changes the value at 300 K by 11%.", "In this cell, halving or doubling the Gaussian changes the value at 100 K by 17%."]}}, "run_times": ["r²SCAN+rVV10 relaxation, perturbation theory and Allen–Feldman sums in our DFT code (103 atoms): 1,702 s on 16 vCPUs (AMD EPYC)."]}